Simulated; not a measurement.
{"material": "amorphous SiO₂/largely crystalline HfO₂ with an oxide layer of 75% Ce and 25% Al", "family": "dipole layers between amorphous silica and largely crystalline hafnia", "design": {"dopant": "Al", "codopant": "Ce", "share": 75}, "added_cations_1e14_per_cm2": {"Al": 1.81, "Ce": 5.44}, "method": "Learned potentials made this structure. NEP89 quenched the two films, and PET-MAD relaxed them, and then, with every mass set to 25 u, melted the middle of the stack at 5000 K, held it at 3200 K for 4.5 ps, cooled it to 1400 K in 9 ps and then to 100 K, and relaxed it. r²SCAN at 500 eV (PAW, Γ point, dipole correction) then relaxed it for up to 12 steps, towards 0.12 eV/Å. Atoms tagged 0 stayed where the potentials put them, and those tagged 2 moved as one body. The undoped stacks' and crystalline oxides' values were calculated beforehand in the DFT code, with the same PAW files. A threshold shift is the vacuum step of a blank, which is the same stack with a layer of HfO₂, less this stack's.", "check_against_measurements": "This method missed its check: for six elements, differences between mean shifts were 0.32 V off, where 0.25 was allowed and predicting no change gives 0.44. That supports a large change's direction, and not its size. The other quantities are unchecked. Measured with Al alone, in other stacks: +40 mV for each 10¹⁴/cm² (Suarez-Segovia et al., IEEE Electron Device Letters), and +0.12 V for 0.56 nm of its oxide (Zheng et al., IEEE Transactions on Electron Devices, 2022). No measured shift was compared for Ce.", "limits": "There is no silicon channel, gate metal or fixed charge, and the layer was put at the interface by hand. The potentials have no explicit long-range electrostatics. PET-MAD's energies favour large dipoles more than r²SCAN's do, so it probably exaggerates differences between layers. The slab's free faces can set its gap. The melt's height is fixed by an assumed volume for each oxide, which the added thickness mostly repeats.", "note": "This is one small glass. Its step scatters from glass to glass by 0.6 to 1.2 V, depending on the layer, so only the mean of many is a prediction. A state's shares are as the DFT code divides it among the atoms, and another division would give other shares.", "zero_of_the_shifts": "The blank only adds HfO₂ to HfO₂, which should shift nothing, yet its vacuum step lies 0.26 ± 0.05 V from that of the stack with no layer, for an unknown cause. So the zero of these shifts is unsure by about that much, and those from the blank were mostly more negative than the measured ones.", "threshold_shift_of_all_cells_V": {"mean": -0.369, "standard_error": 0.062, "cells": 121, "mean_from_the_stack_with_no_layer": -0.102}, "r2SCAN": {"vacuum_step_hafnia_less_silica_eV": -0.232, "slab_gap_eV": 1.205, "highest_filled_state_shares": {"O": 0.92, "Si": 0.0, "Hf": 0.05, "Ce": 0.02, "Al": 0.01}, "lowest_empty_state_shares": {"O": 0.04, "Si": 0.0, "Hf": 0.0, "Ce": 0.96, "Al": 0.0}, "threshold_shift_V": -0.938, "largest_force_left_eV_per_angstrom": 0.882, "dopants": {"Al": {"effective_coordination_number": 4.38, "oxygen_bond_angstrom": 1.801, "share_of_its_oxygens_on_Si": 0.44, "share_of_its_oxygens_on_Hf": 0.33}, "Ce": {"effective_coordination_number": 4.74, "oxygen_bond_angstrom": 2.224, "share_of_its_oxygens_on_Si": 0.32, "share_of_its_oxygens_on_Hf": 0.47}}, "Si_O_Si_bridges": 43, "oxygens_on_one_Si": 9, "O_O_bonds": 0}, "structure_from_the_learned_potentials": {"cell_angstrom": [10.5, 10.5, 29.0], "elements": "O O O O O Si Si O O O O O O O Si O O Si O O O Si Si Si Si O O Si O O O Si O Si O O O O O O O Si O O O Si O Si O O Si Si O O Si O Si O O Si Si O O O Si O Si O O Si O Si Hf Hf Hf Hf Hf O O O O Hf O O Hf O Hf Hf Hf O O O O Hf O Hf O O O O O O O O O O O O O O O Hf Hf O Hf O Hf O O O Hf O Hf O O O O Hf O Hf O Hf Hf Hf O O O O O O O O O Hf O Ce Ce O O O O O Ce O O O O Ce Al Ce O O O Al O O Ce", "tags": "11101111001111100001111010001011000001101101100001000001001011000110000121212121212221212211122211122221221121121221221211112211111121221221221111111111111111111111111", "positions_angstrom": [[3.618, 6.213, 16.464], [2.347, 7.432, 10.225], [2.284, 4.448, 9.857], [6.349, 4.383, 5.664], [6.814, 1.276, 18.025], [1.967, 7.378, 11.806], [2.449, 2.914, 10.394], [2.336, 5.912, 12.417], [3.03, 7.819, 6.016], [0.044, 4.913, 8.394], [10.382, 0.1, 10.038], [7.145, 4.752, 11.145], [9.253, 7.592, 14.901], [4.726, 4.844, 11.731], [2.986, 10.062, 11.94], [4.617, 9.996, 6.184], [5.6, 1.878, 5.67], [1.66, 4.864, 8.45], [2.139, 3.711, 7.418], [2.206, 10.059, 16.25], [9.895, 5.058, 15.23], [5.934, 3.765, 11.452], [2.473, 8.769, 9.308], [7.954, 4.515, 5.928], [3.33, 4.628, 12.487], [3.749, 8.804, 8.365], [10.024, 2.492, 7.35], [2.183, 3.877, 5.797], [5.83, 2.798, 10.143], [4.959, 3.397, 7.743], [1.02, 2.222, 10.453], [8.738, 4.494, 11.189], [3.728, 3.622, 5.367], [8.817, 10.15, 6.064], [9.662, 0.844, 5.332], [1.021, 2.878, 5.202], [1.15, 9.013, 8.363], [6.084, 2.777, 12.708], [6.542, 7.775, 9.698], [2.187, 6.271, 7.855], [9.369, 5.972, 10.961], [4.178, 3.3, 15.11], [5.723, 0.973, 8.143], [9.541, 8.274, 9.68], [2.775, 9.978, 10.335], [6.803, 7.678, 8.215], [1.872, 5.429, 5.389], [10.202, 9.527, 8.846], [5.679, 7.827, 7.046], [1.63, 0.448, 12.334], [5.149, 3.364, 6.116], [10.038, 2.383, 5.722], [9.385, 9.998, 7.565], [8.171, 4.303, 7.543], [5.798, 0.552, 6.56], [3.493, 2.07, 9.486], [9.48, 3.697, 8.292], [8.848, 3.365, 5.182], [9.684, 1.297, 12.286], [4.233, 8.568, 6.851], [9.464, 7.59, 11.172], [9.093, 3.501, 9.883], [7.244, 10.468, 6.181], [8.555, 5.945, 5.411], [9.135, 7.288, 6.131], [2.846, 3.172, 11.942], [5.004, 2.261, 8.894], [8.223, 7.359, 7.49], [0.26, 7.228, 6.308], [1.817, 6.752, 6.344], [8.934, 8.699, 5.329], [0.392, 0.978, 11.296], [1.054, 1.334, 23.382], [5.316, 4.824, 19.816], [3.648, 3.085, 22.297], [0.097, 8.39, 19.746], [8.897, 6.584, 22.274], [3.984, 3.093, 20.188], [2.532, 4.833, 22.002], [6.79, 5.774, 17.051], [7.777, 4.835, 21.989], [2.791, 3.064, 18.44], [5.019, 3.089, 23.771], [7.461, 10.079, 23.807], [6.313, 1.333, 23.393], [8.979, 3.941, 12.712], [3.649, 6.586, 22.294], [8.136, 2.886, 18.062], [8.895, 10.084, 22.273], [2.206, 3.082, 23.818], [9.182, 6.604, 20.181], [3.907, 6.552, 19.995], [9.355, 1.281, 18.1], [6.314, 4.834, 23.39], [10.263, 3.084, 23.749], [1.058, 4.832, 23.384], [9.338, 8.208, 18.136], [10.393, 0.161, 14.834], [1.163, 6.898, 16.369], [5.058, 1.341, 21.812], [5.059, 8.335, 21.81], [7.462, 6.584, 23.805], [2.204, 6.585, 23.811], [6.44, 10.118, 19.88], [7.778, 8.334, 21.986], [10.306, 1.338, 21.792], [4.428, 4.464, 18.095], [9.222, 3.036, 20.051], [10.306, 8.338, 21.794], [3.915, 8.476, 18.173], [6.574, 3.277, 19.477], [6.315, 8.332, 23.389], [7.945, 6.675, 18.487], [7.462, 3.086, 23.807], [1.058, 8.335, 23.382], [6.984, 0.48, 13.849], [3.647, 10.088, 22.293], [5.018, 10.088, 23.765], [4.051, 1.34, 18.225], [2.203, 10.085, 23.814], [2.696, 10.213, 18.46], [8.323, 9.72, 16.271], [5.455, 1.381, 19.631], [6.478, 6.478, 19.842], [10.264, 6.586, 23.748], [5.018, 6.586, 23.77], [3.939, 10.093, 20.16], [5.286, 8.373, 19.651], [5.487, 4.111, 15.513], [2.574, 6.871, 18.1], [1.27, 3.163, 19.894], [0.073, 4.844, 19.628], [8.895, 3.085, 22.274], [0.13, 1.41, 19.674], [2.53, 1.337, 21.999], [10.306, 4.833, 21.796], [9.087, 4.862, 18.202], [2.533, 8.338, 22.001], [5.056, 4.839, 21.811], [1.242, 10.183, 19.964], [10.262, 10.09, 23.747], [7.777, 1.334, 21.996], [6.764, 8.352, 18.191], [7.912, 10.076, 18.297], [3.37, 4.347, 14.089], [10.489, 8.817, 16.159], [1.425, 4.964, 15.628], [0.668, 2.779, 14.732], [2.806, 8.556, 12.564], [0.416, 7.751, 11.954], [4.351, 0.209, 12.427], [1.535, 1.447, 18.075], [7.746, 8.944, 14.132], [4.317, 1.811, 14.535], [1.595, 4.758, 17.949], [6.727, 6.963, 14.374], [1.165, 6.596, 19.688], [7.944, 5.474, 14.899], [5.107, 5.352, 16.701], [8.985, 2.108, 14.144], [2.988, 3.14, 16.242], [9.163, 10.04, 20.059], [1.395, 8.587, 18.144], [5.482, 1.232, 13.306], [8.418, 8.302, 12.177], [8.217, 3.012, 15.971], [1.841, 1.114, 15.021]]}, "structure_after_r2SCAN": {"cell_angstrom": [10.5, 10.5, 29.0], "elements": "O O O O O Si Si O O O O O O O Si O O Si O O O Si Si Si Si O O Si O O O Si O Si O O O O O O O Si O O O Si O Si O O Si Si O O Si O Si O O Si Si O O O Si O Si O O Si O Si Hf Hf Hf Hf Hf O O O O Hf O O Hf O Hf Hf Hf O O O O Hf O Hf O O O O O O O O O O O O O O O Hf Hf O Hf O Hf O O O Hf O Hf O O O O Hf O Hf O Hf Hf Hf O O O O O O O O O Hf O Ce Ce O O O O O Ce O O O O Ce Al Ce O O O Al O O Ce", "tags": "11101111001111100001111010001011000001101101100001000001001011000110000121212121212221212211122211122221221121121221221211112211111121221221221111111111111111111111111", "positions_angstrom": [[4.192, 6.806, 15.7], [2.37, 7.489, 10.194], [2.327, 4.497, 9.846], [6.349, 4.383, 5.664], [7.463, 1.953, 17.388], [2.092, 7.507, 11.781], [2.527, 2.986, 10.424], [2.552, 6.04, 12.322], [3.03, 7.819, 6.016], [0.044, 4.913, 8.394], [10.411, 0.188, 9.948], [7.3, 4.955, 11.008], [9.142, 7.71, 15.46], [4.784, 4.842, 11.088], [3.064, 10.198, 11.837], [4.617, 9.996, 6.184], [5.6, 1.878, 5.67], [1.66, 4.864, 8.45], [2.139, 3.711, 7.418], [3.162, 10.567, 15.648], [10.581, 5.846, 14.115], [6.129, 3.883, 11.136], [2.475, 8.817, 9.284], [7.954, 4.515, 5.928], [3.592, 4.792, 12.16], [3.749, 8.804, 8.365], [10.024, 2.492, 7.35], [2.183, 3.877, 5.797], [6.222, 2.84, 9.897], [4.959, 3.397, 7.743], [1.108, 2.286, 10.363], [8.872, 4.556, 11.142], [3.728, 3.622, 5.367], [8.817, 10.15, 6.064], [9.662, 0.844, 5.332], [1.021, 2.878, 5.202], [1.15, 9.013, 8.363], [6.158, 2.937, 12.415], [6.564, 7.821, 9.698], [2.187, 6.271, 7.855], [9.627, 5.99, 10.958], [4.822, 3.664, 14.721], [5.723, 0.973, 8.143], [9.558, 8.352, 9.822], [2.814, 10.055, 10.246], [6.803, 7.678, 8.215], [1.872, 5.429, 5.389], [10.202, 9.527, 8.846], [5.679, 7.827, 7.046], [1.705, 0.551, 12.189], [5.149, 3.364, 6.116], [10.038, 2.383, 5.722], [9.385, 9.998, 7.565], [8.171, 4.303, 7.543], [5.798, 0.552, 6.56], [3.698, 2.165, 9.664], [9.48, 3.697, 8.292], [8.848, 3.365, 5.182], [9.78, 1.365, 12.235], [4.233, 8.568, 6.851], [9.578, 7.594, 11.298], [9.152, 3.494, 9.884], [7.244, 10.468, 6.181], [8.555, 5.945, 5.411], [9.135, 7.288, 6.131], [2.865, 3.328, 11.978], [5.124, 2.29, 8.89], [8.223, 7.359, 7.49], [0.26, 7.228, 6.308], [1.817, 6.752, 6.344], [8.934, 8.699, 5.329], [0.448, 1.054, 11.2], [1.807, 1.982, 22.665], [6.077, 5.558, 19.034], [4.401, 3.733, 21.58], [0.839, 8.993, 19.044], [9.65, 7.232, 21.556], [4.718, 3.734, 19.492], [3.285, 5.481, 21.284], [7.293, 5.874, 16.997], [8.53, 5.483, 21.272], [3.458, 3.68, 17.868], [5.772, 3.737, 23.053], [8.214, 10.727, 23.09], [7.066, 1.981, 22.676], [9.042, 4.028, 12.661], [4.402, 7.234, 21.577], [8.721, 3.638, 17.584], [9.648, 10.732, 21.556], [2.959, 3.73, 23.101], [9.912, 7.249, 19.389], [4.659, 7.216, 19.339], [9.962, 1.959, 17.388], [7.067, 5.482, 22.673], [11.016, 3.732, 23.032], [1.811, 5.48, 22.666], [10.014, 9.017, 17.497], [11.049, 0.487, 14.653], [1.734, 7.348, 15.75], [5.812, 1.989, 21.094], [5.812, 8.983, 21.093], [8.215, 7.232, 23.087], [2.957, 7.233, 23.093], [7.182, 10.71, 19.179], [8.531, 8.982, 21.269], [11.059, 1.986, 21.075], [4.853, 5.277, 17.484], [9.906, 3.698, 19.344], [11.059, 8.986, 21.077], [4.628, 9.028, 17.494], [7.222, 3.874, 18.959], [7.068, 8.98, 22.671], [8.652, 7.318, 17.686], [8.215, 3.734, 23.089], [1.811, 8.983, 22.664], [7.069, 0.436, 13.544], [4.4, 10.736, 21.576], [5.771, 10.736, 23.048], [4.695, 1.965, 17.565], [2.956, 10.733, 23.097], [3.421, 10.767, 17.772], [8.807, 10.505, 15.54], [6.11, 1.999, 18.966], [7.243, 7.254, 19.194], [11.018, 7.234, 23.031], [5.771, 7.234, 23.053], [4.693, 10.72, 19.443], [6.026, 8.977, 18.952], [6.135, 4.416, 15.159], [3.34, 7.387, 17.416], [1.933, 3.72, 19.237], [0.784, 5.476, 18.919], [9.648, 3.733, 21.557], [0.798, 1.972, 18.943], [3.283, 1.985, 21.282], [11.059, 5.481, 21.079], [9.865, 5.507, 17.422], [3.286, 8.986, 21.283], [5.809, 5.487, 21.094], [1.964, 10.768, 19.251], [11.015, 10.738, 23.03], [8.53, 1.982, 21.278], [7.417, 8.992, 17.312], [8.589, 10.765, 17.686], [4.099, 4.718, 13.676], [11.115, 9.052, 15.546], [1.871, 5.296, 15.045], [1.003, 3.196, 14.514], [2.958, 8.693, 12.491], [0.551, 7.886, 12.021], [4.388, 0.443, 12.28], [2.186, 1.978, 17.338], [7.636, 9.025, 14.369], [4.824, 2.103, 14.364], [2.183, 5.308, 17.306], [6.74, 7.059, 14.642], [1.906, 7.2, 19.007], [8.53, 5.623, 14.488], [5.751, 6.0, 15.931], [9.352, 1.971, 14.239], [3.542, 3.676, 15.75], [9.904, 10.746, 19.378], [2.092, 9.128, 17.4], [5.694, 1.36, 13.019], [8.549, 8.007, 12.481], [8.775, 3.698, 15.489], [2.422, 1.652, 14.747]]}, "run_times": ["melt and quench of 2 cells with the learned potential PET-MAD, 64 runs (167 atoms): 2,063 to 5,557 s each on 4 vCPUs (AMD EPYC, Intel Xeon).", "r²SCAN relaxation, 128 runs (167 atoms): 404 to 10,695 s each on 16 vCPUs (AMD EPYC, Intel Xeon).", "HSE06 single point, 3 runs (167 atoms): 471 to 1,102 s each on 16 vCPUs (AMD EPYC, Intel Xeon)."]}